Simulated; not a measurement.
{"formula": "Ca3ScRhO6", "space_group": "R-3c", "property": "refractive index and optical absorption", "method": {"name": "r²SCAN by independent particles, moved to HSE06's gap, without excitons, local fields, phonons or spin–orbit coupling", "program": "dft", "known_error": "In our tests on 54 crystals with direct gaps over 1.2 eV, it missed the refractive index measured below the gap by 3% on average, while Abbe numbers were about a quarter too high, and absorption near the edge was often only half the measured."}, "notes": ["If this gap lies between the filled and the empty d levels of Rh, excitations within that shell can absorb light far below it.", "The onsets share the error of HSE06's gap. In our tests on 13 compounds of Ru, Rh or Os without moments, to which it gave under 2.3 eV, HSE06's gap was always wider than the measured one, by 0.35 eV on average.", "The remaining notes are on the crystal's structure and ground state.", "In our tests on compounds of Rh, Ir, Pd, Pt or Au with oxygen or a halogen, the gap in r²SCAN was typically 30 to 50% narrower than HSE06's, which may itself be too wide."], "values": {"refractive_index_at_long_wavelengths": 2.07, "electronic_permittivity": 4.29, "refractive_index_at_589_nm": 2.12, "refractive_index_at_589_nm_by_polarisation": {"across c": 2.06, "along c": 2.23}, "birefringence_at_long_wavelengths": 0.155, "birefringence_at_589_nm": 0.174, "abbe_number": 30, "onset_of_direct_absorption_at_1_per_μm_eV": 4.41, "onset_above_band_gap_eV": 0.15, "onset_of_direct_absorption_at_10_per_μm_eV": 4.58, "direct_absorption_at_589_nm_per_μm": 0, "efficiency_of_an_ideal_solar_cell_0.5_μm_thick_by_direct_absorption_percent": 0.0}, "structure": {"cell": {"a": 9.237, "c": 10.813}, "sites": [["Ca", "18e", 0.3682, 0, 0.25], ["Sc", "6a", 0, 0, 0.25], ["Rh", "6b", 0, 0, 0], ["O", "36f", 0.0227, 0.1821, 0.382]], "relaxed_in": "r²SCAN", "starting_structure": "a guess, made by putting other elements into another crystal's structure, and relaxing or resizing it with learned potentials"}, "ground_state": {"method": "r²SCAN", "program": "dft", "energy_above_hull_meV_per_atom": 0, "magnetic_order": "none"}, "notes_on_the_results": {"notes": ["Every transition is moved up by 1.47 eV, which makes the least direct gap 4.28 eV, as in HSE06. The band gap in HSE06 is 4.26 eV, and without phonons nothing is absorbed between the two.", "The transition across r²SCAN's least direct gap, at Γ, is forbidden or nearly so: its Kane energy 2|p|²/m is under 0.01 eV. The first transition at that point whose mean Kane energy is 1 eV or more lies 1.85 eV higher.", "Some polarisation reaches 1 per μm at 4.35 eV, and at 4.45 eV all of them do, a spread of 0.10 eV. By axis, it is first reached at 4.45 eV across c and 4.35 eV along c.", "Up to 11 eV, the mean ε₂, smoothed, has 5 peaks, of which the lowest in energy and the most prominent are 1.3 at 4.8 eV, 5.2 at 6.6 eV, 7.0 at 7.7 eV and 6.1 at 10.5 eV."]}, "run_times": {"this_property": ["HSE06 single point with band energies (22 atoms, 54 k-points, bands at 4 k-points): 40 s on 16 vCPUs (AMD EPYC).", "r²SCAN single point with independent-particle optics, 2 runs (22 atoms, 80 k-points): 16 s (1 k-point for the optics, 84 empty bands) and 5.8 min (111 empty bands) on 4 vCPUs (AMD EPYC).", "Together these used 35 vCPU-minutes."]}}